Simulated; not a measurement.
{"title": "A matched pair for the selective deposition of HfO₂: Hf(NMe₂)₄, with benzaldehyde as the inhibitor, on W(110) and on HfO₂", "precursor": "Hf(NMe₂)₄ [tetrakis(dimethylamido)hafnium]", "inhibitor": "benzaldehyde", "co-reactant": "H₂O [water]", "series": ["Selective deposition: Hf(NMe₂)₄ [tetrakis(dimethylamido)hafnium], after each inhibitor, on two surfaces. The first is bare W(110), and the second is amorphous HfO₂ with 6.7 OH per nm²"], "method": "Plane-wave PAW DFT, on periodic slabs. Learned potentials quenched any glass and proposed the poses and paths, and r²SCAN+rVV10 refined the lowest, so it gives the structures, bond lengths and charges. The other functionals' energies are single points on those structures, with hybrids only where the slab has a gap. A lower pose or path may exist, and only a few sorts of first reaction were searched. On a layer those were up to three sorts at what is left of the surface, and one attack on the inhibitor.", "known_errors": "Such calculations failed our test of whether they predict a measured selectivity. A kinetic rule, which we fixed beforehand, turned their energies into a call of growth on one surface, on the other, or with no selectivity. It was right for 22 of 50 published cases (44%), where always saying “no selectivity” is right for 25. Of the 25 selective cases it got 6 and had 3 backwards, and it called 9 of the other 25 selective. Where all the functionals agreed it was right for 19 of 38. On 24 further cases it got 11, as does that same guess. This tests the slabs, the energies and that rule together, and says nothing of any one energy's accuracy. The simpler comparisons of rates that are given here weren't tested themselves, and neither they nor the methods' agreement should be read as a forecast of whether or where a film grows. Each surface is one small, ideal patch, which is taken to stay as it is. A rate is that of the most reactive site that was found, however scarce, so a face with few such sites can seem as reactive as one with many. Steps, grain boundaries, dirt, later reactions, the precursor's decomposition in the gas and the growth of nuclei are left out, so a ratio of first steps' rates isn't a film's selectivity. This method's transition states missed our check against measurements: r²SCAN+rVV10 put 18 of 19, mostly of small molecules on silicon and metals, lower against the gas than experiments do, and was off by 0.38 eV on average (76% of their mean size, or 3.7 decades in a rate at 250 °C), and rev-vdW-DF2 by 0.30 eV (59%). A second check judged r²SCAN+rVV10's mean errors by pass marks that we fixed beforehand. Its measurements are mostly of small molecules, and its desorptions mostly of weakly bound ones, near 200 K. The 55 free-energy barriers to desorption from metals were 22% off, mostly too high, which passes, but is no better than guessing one value for all (rev-vdW-DF2 was 30% off, mostly too low, and misses). Without Au and Ag r²SCAN+rVV10's error is 32%, which would miss. The 31 on bare oxides and graphite were 18% off, which passes (rev-vdW-DF2 was 29% off, and misses). The 20 prefactors of desorption were 1.5 decades off, mostly too high, which only just passes, but is no better than guessing one value for all. The 16 free-energy barriers to a first reaction on metals were 26% off, mostly too low, which misses (rev-vdW-DF2 was 26% off, mostly too low, and misses). The 14 free-energy barriers to a layer's decomposition on metals were 51% off, mostly too high, which misses, and is no better than guessing one value for all (rev-vdW-DF2 was 50% off, and misses). The worst was four times too high, in a perfect layer that left its fragments no free site, and 3 more layers gave no value. The 10 chances that a precursor reacts at a collision were 4.2 decades off, too high in 8, which misses, and is no better than guessing one value for all (rev-vdW-DF2 was 4.0 decades off, too high in 8, and misses). About half of those references are our estimates from the dose that saturates a face, whereas the calculation is for its best site. The 12 chances that H₂ or CH₄ reacts at a collision with a metal were 1.6 decades off, too high in 12, which passes (rev-vdW-DF2 was 1.0 decades off, too high in 10, and passes). The 43 full layers' densities were 27% off, which misses. On metals the outcome was right for 42 of 43 molecules that react on heating, and 18 of 27 that leave whole, which misses. Another 5 of its slowest cases hadn't ended. No rate was checked for a precursor of Mo, Ru or Hf, on a native oxide, or for any precursor on a layer.", "definitions": "Energies are electronic ones, in eV, with no zero-point term. A binding energy, a top and a reaction energy count from the surface and the molecule apart, and are negative where they lie lower. A reaction's top is its highest saddle, or what stands in for one, and its products may lie higher still. Its barrier is that top above the whole molecule's bound state, as it's given. No barrier was searched between that state and the gas or a path's start, so the desorption barrier is taken as the binding's size. A reaction's values are those of the site where its path was followed, and its product may lie lower at another. A table of the fastest reaction's rates takes each method's own fastest at each temperature. But on a layer each reaction's way in from the gas was followed too, and gives the top where it's the harder step. A layer's loss counts from the intact layer, with any co-reactant apart. It's that of one of the better-held molecules, so a weaker one may go sooner, and the last ones later. A method that has no value for it is given r²SCAN+rVV10's in the fates. Those and the uptakes are a freshly dosed layer's, before any co-reactant. A star marks what is bound to the surface, and ·H a molecule or ligand that has taken up a hydrogen.", "rates": {"about": "Rates are by transition-state theory, from each named method's energies on r²SCAN+rVV10's structures, with a value for each temperature. The spread is the range of the methods' logarithms. rev-vdW-DF2 and optB88-vdW are close kin, so their agreement shows little. Gases are ideal, with their translation, rigid rotation, symmetry number and spin. Calculated vibrations are r²SCAN+rVV10's harmonic ones, of the whole molecule and of the surface's light atoms that it engages. A small imaginary one counts as real, and any under 50 cm⁻¹ is raised to that. Estimated vibrations come from a rule of ours, which turns a gas's rigid motions into soft vibrations and is fitted to calculated ones, so their prefactors are only typical ones. On 919 calculated states, most of them outside that fit, it misses the free energy's thermal part by 12% on average (about 13-fold in a rate at 280 °C), and by far more with bulky ligands, so it's shifted to match a like calculated state where there is one. For a bulky precursor that is bonded or reacting on an insulator's layer, that shift instead comes from fits of ours to how tightly its structure is held, made on about 4,000 calculated states. With each face left out in turn, they miss those states' thermal part by 5% on average (about threefold in a rate at 250 °C). They're less sure in the most crowded states, and at a top that is no saddle. On a conductor's layer the same fits are used, and are less sure, since they were made on insulators. They're corrected there by half of their mean miss on the clean face, for that precursor or else for others. Every site is taken to cover 0.2 nm², to match the calculated one, to ignore its neighbours and to trap each molecule that strikes it while it's empty. Desorption follows from that by detailed balance. “At once” marks a constant over kT/h, about 10¹³ s⁻¹, where this theory fails and no spread is given. A reaction's rate is how fast an unreacted site is converted for good, if that were its only reaction. A product can fall back until its by-product leaves, or until a further step uses it up, which is assumed to take a second. Only the time that a site spends unreacted is counted, so a rate can exceed that step's. A layer's group that leaves as a molecule counts as lost only once it's in the gas. An H atom that splits off an arriving molecule on a metal is assumed not to return. The rate includes the wait for a molecule, so it can't exceed the collisions, and methods that all reach that limit may still differ on the barrier. Tunnelling, other conformers and a weakly bound molecule's free gliding are left out, so the spread isn't the whole error. These are single steps on an ideal face, and not rates of growth.", "celsius": [150, 250, 350], "pressures_Pa": {"precursor": 10, "inhibitor": 100, "co-reactant": 100}}, "surfaces": {"W(110)": {"is": "bare W(110)", "work_function_eV": {"r²SCAN+rVV10": 4.99}}, "HfO₂": {"is": "amorphous HfO₂ with 6.7 OH per nm²", "note": "This is one patch of 1.2 nm² of one glass, whose sites differ from each other and from other patches'.", "slab's_band_edges_from_the_vacuum_eV": {"r²SCAN+rVV10": {"highest_filled": -5.69, "lowest_empty": -1.4}, "HSE06-D3(BJ)": {"highest_filled": -6.39, "lowest_empty": -1.07}}}}, "precursor_on_the_clean_surfaces": {"W(110)": {"cell": "1.13 nm², 64 atoms before the gas, 3×3 k-points and 510 eV", "whole_molecule": {"held_by": "3 bonds between its Hf and the face's W and 3 bonds between its N and the face's W", "shortest_distances_Å": {"its Hf to the face's W": 2.97, "its N to the face's W": 2.3}, "its_most_stretched_bond": "Hf–N, by 7%", "bader_charge_of_the_bound_molecule_e": -0.37, "binding_energy_eV": {"r²SCAN+rVV10": -4.02, "rev-vdW-DF2": -3.41, "optB88-vdW": -3.36, "spread": "0.66 eV (16%)"}, "vibrations": "calculated", "desorption": {"log10_rate_constant_per_second": {"r²SCAN+rVV10": [-23.7, -14.6, -8.5], "rev-vdW-DF2": [-16.6, -8.8, -3.6], "optB88-vdW": [-15.9, -8.3, -3.2], "spread": [7.8, 6.3, 5.3]}}}, "fastest_reaction_by_r²SCAN+rVV10_at_250_C": {"equation": "Hf(NMe₂)₄ → C₈H₂₃HfN₄* + H*, by C–H scission", "sort": "scission of one of its C–H bonds", "lengths_at_its_top_Å": {"C–H, parting": 1.48}, "bader_charge_of_the_gas's_atoms_at_its_end_e": -1.24, "barrier_eV": {"r²SCAN+rVV10": 0.4, "rev-vdW-DF2": 0.37, "optB88-vdW": 0.44, "spread": "0.07 eV (18%)"}, "reaction_energy_eV": {"r²SCAN+rVV10": -4.89, "rev-vdW-DF2": -4.13, "optB88-vdW": -3.96, "spread": "0.93 eV (19%)"}, "vibrations": "calculated"}, "log10_rate_of_the_fastest_reaction_per_site_per_second": {"r²SCAN+rVV10": [4.1, 4.1, 4.0], "rev-vdW-DF2": [4.1, 4.1, 4.0], "optB88-vdW": [4.1, 4.1, 4.0], "spread": [0.0, 0.0, 0.0]}, "other_reactions": [{"equation": "Hf(NMe₂)₄ → Hf(NMe₂)₃* + NMe₂*", "doubts": ["Some of these results are doubtful; see the notes after them."], "r²SCAN+rVV10": {"reaction_energy_eV": -4.24}, "notes_on_the_results": {"doubts": ["At 250 °C its product mostly falls back.", "One of its bonds parts where no saddle was located, so its saddle is that of another stage."]}}]}, "HfO₂": {"cell": "1.19 nm², 105 atoms before the gas, 1×1 k-points and 540 eV", "doubts": ["Some of these results are doubtful; see the notes after them."], "whole_molecule": {"held_by": "1 bond between its Hf and the face's O, 1 bond between its N and the face's Hf and 1 hydrogen bond between its N and the face's H", "shortest_distances_Å": {"its Hf to the face's O": 2.13, "its N to the face's Hf": 2.33, "its N to the face's H": 1.88}, "its_most_stretched_bond": "Hf–N, by 11%", "bader_charge_of_the_bound_molecule_e": 0.07, "binding_energy_eV": {"r²SCAN+rVV10": -2.19, "rev-vdW-DF2": -1.83, "optB88-vdW": -2.14, "HSE06-D3(BJ)": -2.18, "ωB97M-V": -2.24, "spread": "0.41 eV (19%)"}, "vibrations": "calculated", "desorption": {"log10_rate_constant_per_second": {"r²SCAN+rVV10": [-2.5, 2.2, 5.5], "rev-vdW-DF2": [1.7, 5.7, 8.3], "optB88-vdW": [-1.9, 2.7, 5.9], "HSE06-D3(BJ)": [-2.4, 2.3, 5.5], "ωB97M-V": [-3.2, 1.7, 5.0], "spread": [4.9, 4.0, 3.3]}}}, "fastest_reaction_by_r²SCAN+rVV10_at_250_C": {"equation": "O–H* + Hf(NMe₂)₄ → O–Hf(NMe₂)₃* + HNMe₂", "doubts": ["Some of these results are doubtful; see the notes after them."], "sort": "exchange of its NMe₂ with the face's O–H", "lengths_at_its_top_Å": {"O–H, parting": 1.1, "H–N, forming": 1.5, "Hf–O, forming": 2.56}, "barrier_eV": {"r²SCAN+rVV10": 0.13, "rev-vdW-DF2": 0.16, "optB88-vdW": 0.12, "HSE06-D3(BJ)": 0.13, "ωB97M-V": 0.11, "spread": "0.05 eV (38%)"}, "desorption_barrier_of_the_by_product_eV": {"r²SCAN+rVV10": 1.08, "rev-vdW-DF2": 0.94, "optB88-vdW": 1.08, "HSE06-D3(BJ)": 0.92, "ωB97M-V": 1.17, "spread": "0.25 eV (23%)"}, "vibrations": "calculated and estimated", "notes_on_the_results": {"doubts": ["Another proposed path, which might be lower, came to nothing in DFT."]}}, "log10_rate_of_the_fastest_reaction_per_site_per_second": {"r²SCAN+rVV10": [4.1, 4.1, 4.0], "rev-vdW-DF2": [4.1, 4.1, 3.9], "optB88-vdW": [4.1, 4.1, 4.0], "HSE06-D3(BJ)": [4.1, 4.1, 4.0], "ωB97M-V": [4.1, 4.1, 4.0], "spread": [0.0, 0.0, 0.1]}, "other_reactions": [{"equation": "Hf(NMe₂)₄ → HfC₈H₂₄N₄(H)*, with what it took from the face in brackets", "no_result": "DFT followed it, but its top, its product or its rate was unsound, so its values are left out. As calculated it wasn't clearly faster than those that are given, though it might be."}, {"equation": "Hf(NMe₂)₄ → Hf(NMe₂)₃* + NMe₂*", "no_result": "DFT followed it, but its top, its product or its rate was unsound, so its values are left out. As calculated it wasn't clearly faster than those that are given, though it might be."}], "notes_on_the_results": {"doubts": ["The face has rearranged under the bound molecule, in that 1 of its Hf–O bonds parted. The binding includes that, and no barrier to it was searched for."]}}}, "inhibitor_on_the_clean_surfaces": {"W(110)": {"cell": "1.13 nm², 64 atoms before the gas, 3×3 k-points and 540 eV", "whole_molecule": {"held_by": "1 bond between its O and the face's W and 12 bonds between its C and the face's W", "shortest_distances_Å": {"its O to the face's W": 1.97, "its C to the face's W": 2.17}, "its_most_stretched_bond": "O–C, by 14%", "bader_charge_of_the_bound_molecule_e": -1.85, "binding_energy_eV": {"r²SCAN+rVV10": -4.88, "rev-vdW-DF2": -4.23, "optB88-vdW": -3.87, "spread": "1.01 eV (21%)"}, "vibrations": "calculated", "desorption": {"log10_prefactor_per_second_at_250_C": 20.0, "log10_rate_constant_per_second": {"r²SCAN+rVV10": [-38.7, -27.5, -19.9], "rev-vdW-DF2": [-31.0, -21.2, -14.6], "optB88-vdW": [-26.7, -17.8, -11.7], "spread": [12.0, 9.7, 8.2]}}}, "fastest_reaction_by_r²SCAN+rVV10_at_250_C": {"equation": "benzaldehyde → C₇H₅O* + H*, by C–H scission", "doubts": ["Some of these results are doubtful; see the notes after them."], "sort": "scission of one of its C–H bonds", "lengths_at_its_top_Å": {"C–H, parting": 1.7}, "bader_charge_of_the_gas's_atoms_at_its_end_e": -2.62, "barrier_eV": {"r²SCAN+rVV10": 0.68, "rev-vdW-DF2": 0.62, "optB88-vdW": 0.66, "spread": "0.06 eV (9%)"}, "top_eV": {"r²SCAN+rVV10": -4.19, "rev-vdW-DF2": -3.61, "optB88-vdW": -3.21, "spread": "0.98 eV (23%)"}, "reaction_energy_eV": {"r²SCAN+rVV10": -5.31, "rev-vdW-DF2": -4.61, "optB88-vdW": -4.22, "spread": "1.09 eV (21%)"}, "vibrations": "calculated", "log10_prefactor_per_second_at_250_C": 13.2, "notes_on_the_results": {"doubts": ["By r²SCAN+rVV10 at 250 °C its H could return within a second, so its rate holds only if that H is carried off.", "A path with a saddle 0.32 eV lower was passed over, for its poorer product or its other stages.", "Its reaction energy is that of a lower form of the product, to which no way was calculated."]}}, "log10_rate_of_the_fastest_reaction_per_site_per_second": {"r²SCAN+rVV10": [5.4, 5.3, 5.3], "rev-vdW-DF2": [5.4, 5.3, 5.3], "optB88-vdW": [5.4, 5.3, 5.3], "spread": [0.0, 0.0, 0.0]}}, "HfO₂": {"cell": "1.19 nm², 105 atoms before the gas, 1×1 k-points and 540 eV", "whole_molecule": {"held_by": "1 bond between its O and the face's Hf", "shortest_distances_Å": {"its O to the face's Hf": 2.36}, "bader_charge_of_the_bound_molecule_e": 0.02, "binding_energy_eV": {"r²SCAN+rVV10": -1.41, "rev-vdW-DF2": -1.15, "optB88-vdW": -1.4, "HSE06-D3(BJ)": -1.47, "ωB97M-V": -1.48, "spread": "0.33 eV (23%)"}, "vibrations": "calculated", "desorption": {"log10_prefactor_per_second_at_250_C": 18.0, "log10_rate_constant_per_second": {"r²SCAN+rVV10": [2.8, 5.7, 7.6], "rev-vdW-DF2": [5.8, 8.2, 9.7], "optB88-vdW": [2.8, 5.7, 7.7], "HSE06-D3(BJ)": [2.1, 5.1, 7.2], "ωB97M-V": [1.9, 5.0, 7.1], "spread": [3.9, 3.2, 2.6]}}}, "fastest_reaction_by_r²SCAN+rVV10_at_250_C": {"equation": "benzaldehyde → benzaldehyde*, bound by its C and its O", "doubts": ["Some of these results are doubtful; see the notes after them."], "sort": "addition of its C=O across an anion and a cation of the face's", "lengths_at_its_top_Å": {"C–O, forming": 1.81, "O–Hf, forming": 2.16}, "bader_charge_of_the_gas's_atoms_at_its_end_e": -0.17, "barrier_eV": {"r²SCAN+rVV10": 0.58, "rev-vdW-DF2": 0.55, "optB88-vdW": 0.61, "HSE06-D3(BJ)": 0.59, "ωB97M-V": 0.66, "spread": "0.11 eV (19%)"}, "top_eV": {"r²SCAN+rVV10": -0.83, "rev-vdW-DF2": -0.6, "optB88-vdW": -0.8, "HSE06-D3(BJ)": -0.87, "ωB97M-V": -0.82, "spread": "0.27 eV (33%)"}, "reaction_energy_eV": {"r²SCAN+rVV10": -0.89, "rev-vdW-DF2": -0.63, "optB88-vdW": -0.8, "HSE06-D3(BJ)": -1.02, "ωB97M-V": -0.96, "spread": "0.39 eV (44%)"}, "vibrations": "calculated", "log10_prefactor_per_second_at_250_C": 12.3, "notes_on_the_results": {"doubts": ["By r²SCAN+rVV10 at 250 °C its product mostly falls back, so its rate rests on the assumed further step, and would be higher if that is quicker."]}}, "log10_rate_of_the_fastest_reaction_per_site_per_second": {"r²SCAN+rVV10": [-6.9, -6.3, -7.3], "rev-vdW-DF2": [-7.5, -8.6, -9.4], "optB88-vdW": [-7.9, -7.1, -8.0], "HSE06-D3(BJ)": [-6.0, -5.3, -6.3], "ωB97M-V": [-6.9, -5.9, -6.8], "spread": [1.9, 3.3, 3.1]}, "other_reactions": [{"equation": "O–H* + benzaldehyde → O–(benzaldehyde·H)*", "r²SCAN+rVV10": {"reaction_energy_eV": -0.83}, "notes_on_the_results": {"doubts": ["At 250 °C its product mostly falls back."]}}]}}, "inhibitor_layers": {"W(110)": {"form": "a layer of C₇H₅O from benzaldehyde, held by O–W and C–W bonds (benzaldehyde → C₇H₅O* + ½ H₂)", "molecules_in_the_cell": 3, "molecules_per_nm2": 2.0, "height_Å": 2.9, "bonds_to_the_face": {"O–W": {"for_each_molecule": 1.7, "mean_Å": 2.11}, "C–W": {"for_each_molecule": 10.7, "mean_Å": 2.39}}, "share_of_the_face_hidden_from_above": 0.83, "widest_opening_from_above_Å": 1.9, "widest_opening_with_one_missing_Å": 6.6, "energy_of_adding_the_first_eV": {"r²SCAN+rVV10": -4.11, "rev-vdW-DF2": -3.63, "optB88-vdW": -3.33, "spread": "0.78 eV (19%)"}, "loss_by_H₂O": {"equation": "C₇H₅O* + H₂O → benzaldehyde + OH*", "doubts": ["Some of these results are doubtful; see the notes after them."], "top_eV": {"r²SCAN+rVV10": -0.05, "rev-vdW-DF2": 0.04, "optB88-vdW": 0.06, "spread": "0.11 eV"}, "note": "In r²SCAN+rVV10 its top is crossed far faster than this, and the rate is set by the escape of what leaves.", "reaction_energy_with_the_by_product_adsorbed_eV": {"r²SCAN+rVV10": -1.51, "rev-vdW-DF2": -1.25, "optB88-vdW": -1.24, "spread": "0.27 eV (18%)"}, "reaction_energy_with_the_by_product_in_the_gas_eV": {"r²SCAN+rVV10": 3.34, "rev-vdW-DF2": 3.07, "optB88-vdW": 2.79, "spread": "0.55 eV (16%)"}, "the_same_with_the_product_settled_to_a_lower_form_which_the_rates_do_not_use_eV": {"r²SCAN+rVV10": 3.01, "rev-vdW-DF2": 2.75, "optB88-vdW": 2.49, "spread": "0.52 eV (17%)"}, "vibrations": "calculated", "notes_on_the_results": {"doubts": ["This is of H₂O's binding. The face has rearranged under the bound molecule, in that 1 of its W–C bonds parted. The binding includes that, and no barrier to it was searched for.", "The layer is crowded, in that its weakest molecule gains 0.3 eV less than a lone one in r²SCAN+rVV10. Any one molecule's loss can relieve that, so a fast loss may only thin the layer."]}}}, "HfO₂": {"form": "a layer of whole benzaldehyde molecules (benzaldehyde → benzaldehyde*)", "doubts": ["Some of these results are doubtful; see the notes after them."], "molecules_in_the_cell": 1, "molecules_per_nm2": 0.8, "height_Å": 2.5, "bonds_to_the_face": {"O–Hf": {"for_each_molecule": 1.0, "mean_Å": 2.36}}, "share_of_the_face_hidden_from_above": 0.32, "widest_opening_from_above_Å": 7.8, "face's_protons_left_in_the_cell": {"O–H": 8}, "energy_of_adding_the_first_eV": {"r²SCAN+rVV10": -1.38, "rev-vdW-DF2": -1.12, "optB88-vdW": -1.38, "HSE06-D3(BJ)": -1.44, "ωB97M-V": -1.45, "spread": "0.33 eV (24%)"}, "notes_on_the_results": {"doubts": ["By r²SCAN+rVV10 this form wouldn't be taken up in 100 s at 100 Pa and then stay for a second, between 100 and 300 °C, so the layer may not form.", "The layer that we call full hides 32% of the face, not counting the face's own groups, and has an opening 7.8 Å wide. One more molecule can be added, and only our criterion on its energy stops the layer there."]}}}, "precursor_on_a_full_layer": {"W(110)": {"cell": "1.48 nm², with 123 atoms in the slab and its layer, 2×2 k-points and a cutoff of 540 eV", "whole_molecule": {"held_by": "bonding of its Hf to an inhibitor's O", "shortest_distances_Å": {"its Hf to an inhibitor's O": 2.56}, "height_of_its_Hf_above_the_undisturbed_layer's_highest_heavy_atom_Å": 2.2, "bader_charge_of_the_bound_molecule_e": 0.12, "binding_energy_eV": {"r²SCAN+rVV10": -0.96, "rev-vdW-DF2": -0.68, "optB88-vdW": -0.95, "spread": "0.28 eV (29%)"}, "vibrations": "estimated", "desorption": {"log10_prefactor_per_second_at_250_C": 22.0, "log10_rate_constant_per_second": {"r²SCAN+rVV10": [10.5, 12.7, "at once"], "rev-vdW-DF2": ["at once", "at once", "at once"], "optB88-vdW": [10.6, 12.8, "at once"]}}}, "fastest_reaction_by_r²SCAN+rVV10_at_250_C": {"equation": "Hf(NMe₂)₄ → C₈H₂₃HfN₄* + H*, by C–H scission", "doubts": ["Some of these results are doubtful; see the notes after them."], "sort": "scission of one of its C–H bonds", "lengths_at_its_top_Å": {"C–H, parting": 1.44}, "barrier_eV": {"r²SCAN+rVV10": 0.53, "rev-vdW-DF2": 0.54, "optB88-vdW": 0.55, "spread": "0.02 eV (4%)"}, "top_eV": {"r²SCAN+rVV10": -0.43, "rev-vdW-DF2": -0.14, "optB88-vdW": -0.4, "spread": "0.29 eV (67%)"}, "reaction_energy_eV": {"r²SCAN+rVV10": -1.41, "rev-vdW-DF2": -1.08, "optB88-vdW": -1.35, "spread": "0.33 eV (23%)"}, "vibrations": "estimated", "log10_prefactor_per_second_at_250_C": 12.7, "notes_on_the_results": {"doubts": ["By r²SCAN+rVV10 at 250 °C its H could return within a second, so its rate holds only if that H is carried off."]}}, "log10_rate_of_the_fastest_reaction_per_site_per_second": {"r²SCAN+rVV10": [0.7, -0.5, -1.3], "rev-vdW-DF2": [-2.7, -3.3, -3.6], "optB88-vdW": [0.3, -0.8, -1.6], "spread": [3.4, 2.8, 2.3]}, "other_reactions": [{"equation": "[C₇H₅O]* + Hf(NMe₂)₄ → NMe₂* + [C₇H₅O]Hf(NMe₂)₃*, where the inhibitor's group is in square brackets", "doubts": ["Some of these results are doubtful; see the notes after them."], "r²SCAN+rVV10": {"top_eV": -0.1, "reaction_energy_eV": -1.83}, "notes_on_the_results": {"doubts": ["Its saddle wasn't followed down to the reactants and the products.", "Its product is a lower form that another search met, perhaps at another place, and no path to that form was searched."]}}]}, "HfO₂": "It wasn't calculated, since this layer isn't shown to stay at any of these temperatures, by any of the methods."}, "precursor_on_a_layer_with_one_molecule_missing": {"W(110)": {"cell": "1.48 nm², with 110 atoms in the slab and its layer, 2×2 k-points and a cutoff of 540 eV", "not_searched": ["No further reaction was searched, since in the learned potential the precursor reacts freely with the face itself."], "whole_molecule": {"held_by": "bonding of its Hf to the face's W and bonding of its N to the face's W", "shortest_distances_Å": {"its N to the face's W": 2.23, "its Hf to the face's W": 2.91}, "height_of_its_Hf_above_the_undisturbed_layer's_highest_heavy_atom_Å": 0.2, "bader_charge_of_the_bound_molecule_e": -0.27, "binding_energy_eV": {"r²SCAN+rVV10": -2.49, "rev-vdW-DF2": -1.92, "optB88-vdW": -1.93, "spread": "0.57 eV (23%)"}, "vibrations": "estimated", "desorption": {"log10_prefactor_per_second_at_250_C": 26.1, "log10_rate_constant_per_second": {"r²SCAN+rVV10": [-2.8, 2.7, 6.5], "rev-vdW-DF2": [4.1, 8.3, 11.1], "optB88-vdW": [4.0, 8.2, 11.1], "spread": [6.9, 5.6, 4.6]}}}, "fastest_reaction_by_r²SCAN+rVV10_at_250_C": {"equation": "Hf(NMe₂)₄ → C₈H₂₃HfN₄* + H*, by C–H scission", "sort": "scission of one of its C–H bonds", "lengths_at_its_top_Å": {"C–H, parting": 1.51}, "barrier_eV": {"r²SCAN+rVV10": 0.74, "rev-vdW-DF2": 0.7, "optB88-vdW": 0.8, "spread": "0.10 eV (14%)"}, "top_eV": {"r²SCAN+rVV10": -1.76, "rev-vdW-DF2": -1.22, "optB88-vdW": -1.13, "spread": "0.63 eV (36%)"}, "reaction_energy_eV": {"r²SCAN+rVV10": -3.3, "rev-vdW-DF2": -2.57, "optB88-vdW": -2.44, "spread": "0.86 eV (26%)"}, "vibrations": "estimated", "log10_prefactor_per_second_at_250_C": 13.3}, "log10_rate_of_the_fastest_reaction_per_site_per_second": {"r²SCAN+rVV10": [4.1, 4.1, 4.0], "rev-vdW-DF2": [4.1, 2.8, 1.0], "optB88-vdW": [3.8, 1.9, 0.2], "spread": [0.3, 2.2, 3.8]}}, "HfO₂": "It wasn't calculated, since this layer isn't shown to stay at any of these temperatures, by any of the methods."}, "comparison": {"about": "These are calculated steps on ideal slabs, and no forecast of whether or where a film grows, even where the methods agree. A rule that we built on such steps called 22 of 50 published cases of selective deposition rightly (44%), where always saying “no selectivity” gets 25. What follows comes from the same states as the rates above. The precursor's uptake is how often an empty site gains it for at least a second. Where the bound molecule stays that long, every collision is assumed to count, less any that a calculated saddle before that state turns back. Otherwise it's the collisions times the chance of its likeliest reaction that leaves its central atom there. It has a range where a product can fall back or carry that atom off, or where the whole molecule, if it ignored its neighbours, would fill most sites but leaves within a second, as the further step that uses that state up takes a second or no time. Where r²SCAN+rVV10 has a by-product leave within that second, its calculated exit is the further step, and gives no range. By our own criterion the inhibitor stays where a lone molecule takes the layer's form within 100 s at 100 Pa, and then can't return to the gas within a second. A form that loses an H to a metal, or an acidic one to a bare metallic nitride's N or a metal's adsorbed O (whose hop to the metal is assumed), stays instead unless it's over 0.2 eV uphill in free energy, with that H adsorbed or gone as H₂ at 0.1 Pa, and always where we lack the H's energy. The layer is then taken to be complete, unless heat removes one of its molecules, or takes one over the top of a scission on a metal (other than a β hydrogen's), within a second, which may only thin it, and the precursor then has no rate. Nor has it where a form that wouldn't last crosses such a top, or loses one of two fragments other than H, sooner than it returns to the gas. Otherwise, where no form stays the surface is taken to be clean, though a few molecules may still break there, and where only another form does, whose layer wasn't calculated, the precursor has no rate. A layer is full by our own cut-off on what a further molecule gains, and a missing molecule's site is as it was before the inhibitor came. Further bonds, cross-links and reactions of a molecule's leftover ligands are left out, and only a few sorts of loss were searched. A form that has given off a by-product is assumed not to return, though on a hydroxylated oxide it might, by taking a neighbouring OH's proton.", "the_inhibitor's_fate": {"W(110)": {"note": "These leave out its decomposition, which has no calculated rate.", "r²SCAN+rVV10": ["stays unless it decomposes", "stays unless it decomposes", "stays unless it decomposes"], "rev-vdW-DF2": ["stays unless it decomposes", "stays unless it decomposes", "stays unless it decomposes"], "optB88-vdW": ["stays unless it decomposes", "stays unless it decomposes", "stays unless it decomposes"]}, "HfO₂": {"r²SCAN+rVV10": ["doesn't stay", "doesn't stay", "doesn't stay"], "rev-vdW-DF2": ["doesn't stay", "doesn't stay", "doesn't stay"], "optB88-vdW": ["doesn't stay", "doesn't stay", "doesn't stay"], "HSE06-D3(BJ)": ["doesn't stay", "doesn't stay", "doesn't stay"], "ωB97M-V": ["doesn't stay", "doesn't stay", "doesn't stay"]}}, "log10_of_the_precursor's_uptake_on_W(110)_over_that_on_HfO₂": {"without the inhibitor": {"r²SCAN+rVV10": [0.0, 0.0, 0.0], "rev-vdW-DF2": [0.0, 0.0, 0.2], "optB88-vdW": [0.0, 0.0, 0.0], "spread": [0.0, 0.0, 0.2]}}, "at_250_C": {"the inhibitor": "By r²SCAN+rVV10, on W(110) the inhibitor stays unless it decomposes, and on HfO₂ it doesn't stay. On W(110) one more molecule would still lower the free energy, by about 0.8 eV, so a real layer may be denser, and may block better. On W(110) no rate is given for the layer's loss by heat.", "without the inhibitor": "By r²SCAN+rVV10, on W(110) the precursor binds by 4.0 eV and stays, and is assumed to be taken up at every collision, which is an upper limit, as any barrier on its way in is left out. On HfO₂ the precursor is taken up by reacting (O–H* + Hf(NMe₂)₄ → O–Hf(NMe₂)₃* + HNMe₂), at about 10^4 s⁻¹. Its calculated uptake is within tenfold on the two by all 3 methods. It's over 1 s⁻¹ on both by all 3 methods."}}, "run_times": {"about": "Measured hours of all the calculations that this pair draws on, most of which other records share. A card is a GPU.", "programs": ["dft", "dft", "PET-MAD-S 1.6.0", "simple-dftd3 1.7"], "r²SCAN+rVV10": {"core_hours": 1430.46}, "rev-vdW-DF2": {"core_hours": 147.45}, "optB88-vdW": {"core_hours": 154.47}, "HSE06-D3(BJ)": {"core_hours": 3.22, "card_hours": 0.14}, "ωB97M-V": {"core_hours": 9.55, "card_hours": 0.33}, "searches, and other runs": {"core_hours": 444.69, "card_hours": 0.32}}}